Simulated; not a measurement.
{"formula": "SrAm2(PO4)2", "space_group": "R-3m", "property": "magnetic ground state among collinear orders", "method": {"name": "r²SCAN", "program": "dft", "known_error": "On compounds of Ce, Yb and the actinides in our tests, it told rightly whether a magnet has a net moment or is an antiferromagnet in 29 of 41, and gave moments to 30 of 43 that have no magnetic order."}, "notes": ["The moments are spins alone, and a site's is that within a sphere whose radius is about 0.4 of its atom's shortest bond.", "The values with spin–orbit coupling rest on a further run, with no atom moved and the spins started along c. All the others leave it out.", "Nearly all the compounds of Am from which the hull is built are copies of like elements' compounds, so a missing competing phase is likelier than usual.", "A partly filled 5f shell has several states in r²SCAN, and a calculation can end in one that is up to 0.1 eV per atom above the lowest, with another gap and another ranking of the magnetic orders. In our tests against measurement, r²SCAN bound trivalent americium too weakly, by about 0.8 eV for each Am atom, and tetravalent by 0.4. So it can make americium divalent where it really isn't.", "The moments on americium are the spins alone, without the orbital moment. In trivalent americium, the usual kind, the orbital moment cancels the spin, so americium may really have no moment.", "r²SCAN puts the filled 5f levels of americium too high and the empty ones too low, so the real gap may be much wider than r²SCAN's, as it was by 1.5 to 2 eV in our tests of three dioxides.", "With spin–orbit coupling a gap in r²SCAN is usually too narrow, so it needn't be nearer the real one than the gap without."], "caution": "Some of these results are doubtful; see the notes after them.", "structure": {"cell": {"a": 5.412, "c": 19.908}, "sites": [["Sr", "3a", 0, 0, 0], ["Am", "6c", 0, 0, 0.2038], ["P", "6c", 0, 0, 0.4054], ["O", "6c", 0, 0, 0.3286], ["O", "18h", 0.1553, 0.8447, 0.5679]], "relaxed_in": "r²SCAN", "starting_structure": "a guess, made by putting other elements into another crystal's structure, with its cell estimated from like compounds, by learned potentials and a fit to DFT's volumes"}, "values": {"magnetic_order": "ferromagnetic", "kind_of_order_is_decided_in_this_method": true, "net_moment_μB_per_formula_unit": 14.0, "magnetisation_T": 0.97, "site_moments_μB": {"Am": 6.25}, "with_spin_orbit": {"sizes_of_spin_moments_μB": {"Am": 6.08}, "net_spin_moment_μB_per_formula_unit": 13.73}, "without_it_on_the_same_k_points": {"sizes_of_spin_moments_μB": {"Am": 6.25}, "net_spin_moment_μB_per_formula_unit": 14.0}, "list_of_orders": [{"order": "parallel spins", "energy_meV_per_magnetic_atom": 0}, {"order": "spins opposed in none of the Am–Am pairs at 3.46 Å, none at 5.41 Å and all at 6.03 Å", "energy_meV_per_magnetic_atom": 0.6}, {"order": "spins opposed in 1/6 of the Am–Am pairs at 3.46 Å, 1/3 at 5.41 Å and 2/3 at 6.03 Å", "energy_meV_per_magnetic_atom": 6.7}, {"order": "spins opposed in 1/3 of the Am–Am pairs at 3.46 Å, 2/3 at 5.41 Å and 2/3 at 6.03 Å", "energy_meV_per_magnetic_atom": 12.5}]}, "ground_state": {"method": "r²SCAN", "program": "dft", "energy_above_hull_meV_per_atom": 26}, "notes_on_the_results": {"notes": ["By their coarse meshes of k-points, the list's energies can be several meV off.", "The pairs that O bridges at over 140° are Am–O–Am at 5.41 Å (154°).", "This is the lowest state found from nine collinear starts. The list's distances and energies, per Am, are from rougher runs with fewer k-points, on the structure relaxed from parallel spins. With the full k-points, and relaxed only where that promised a gain, the best other state lies 0.6 meV per Am higher. The list leaves out further states, from +12.7 up."]}}